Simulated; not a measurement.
{"film": "amorphous In–Ga–Zn oxide (In:Ga:Zn = 3:1:2)", "defect": "a proton", "series": "Protons in whole cells of amorphous In–Ga–Zn oxides, from film to film", "method": "Plane-wave PAW DFT in our DFT code, at the one k-point (¼, ¼, ¼) and at the film's own fixed lattice. r²SCAN found the structures, with the middle of a smooth cutoff at 330 eV in the searches and then at 540 eV. HSE06, DD-PBE0 and HISS are single points at those structures, at 510 eV. DD-PBE0 has 1/ε∞ = 0.26 of exact exchange, by the film's calculated ε∞, and HISS is a double range-separated hybrid. An even number of electrons was relaxed without spin, and then tested for a lower magnetic state in r²SCAN, but not in the hybrids. \"HSE06, relaxed\" has each structure converged again in HSE06. The search alone was at the k-point (½, ½, ½). A site is named by the metals about its O in the perfect film. The proton was relaxed from three starts on every O, and from more on the lower ones, with no anneal of the film. The hydride was relaxed in holes throughout the cell, and again about the lowest. A minimum or a hop wasn't kept if its atoms that move over 0.5 Å are 20 or more, and form a chain across the cell, and so join their own images. A glass can relax for good when it's disturbed. So at low or limiting minima the defect was undone and the film relaxed, and any gain of over 0.05 eV was added back there, and at each minimum that is nearer to that film than to the first. That test can miss a gain, so a low site may still owe some of its depth to one. It can also find a gain that a form hadn't taken, which puts that form too high. H⁻ was also searched at a few single sites of the same cell, at (¼, ¼, ¼) and with its hops. The lowest of those forms count too where, after tests for a chain and for a gain, they lie clearly under the others in r²SCAN or in a hybrid's single point. At −1, H was also searched throughout the cell as a hydroxyl beside two electrons that metals trap, mostly by drawing two metals together as the O between them made way. That search was at (¼, ¼, ¼), and passed over any form whose undoing left the glass itself lower. Each such form has its own correction for images. It had no hops, so how fast it arises is unknown. Hops between those minima were then tried in rounds, the likeliest to carry the flow first, by nudged elastic bands or from guessed saddles, and each saddle was converged and relaxed down both sides. It gets the lesser of their gains, and lies no lower than either. A converged elastic band also joins its own ends, at its top, and a low one that failed to was run longer, with twice the images. A band can step over a narrow saddle or a gain, or pass through a minimum or a hop that spans the cell, and so may join its ends too low. The search paired only minima whose O lie within 3.5 Å in the perfect film, and tried at most two hops between two O. But the film can shift two O together, so a last stage also allowed pairs whose O lie further apart, and any hop that was guessed to be low. It tried those that were likely to lower the way across, in up to six rounds. The long-range barrier is the top of the lowest way that was found from a site to its own periodic image, over the cell's lowest site, without the zero-point energy. The diffusivity D is that of one defect in equilibrium on the whole periodic network, as the mean of three axes. The search aims at the lowest way in any direction, so D is often that of one channel, which repeats from cell to cell. Rates are from harmonic transition-state theory with quantum modes and no thermal expansion, times Skodje and Truhlar's tunnelling factor for a parabolic barrier. A prefactor is one saddle's rate divided by exp(−barrier/kT), so it includes the zero-point energy, which the barrier leaves out. Every method's rate has r²SCAN's prefactor, in which any other mode within 15 cm⁻¹ of zero counts as 15. The modes are the whole cell's, at the search's settings. A site's share of the time includes its vibrations' free energy, and a rate from the lowest site counts only for that site's share. Only the sites and saddles that matter most were converged at 540 eV, and have their own hybrids and modes. The rest keep the search's energies, moved as those moved on average, though a hybrid can reorder them by a few tenths of an eV. A linear fit of ours, of the hybrids' energies to interatomic distances, then picked any further minima of charge +1 that a hybrid might put under the lowest, and up to three of those were converged too. One was passed over if it lay in another relaxed film, or if its own or a neighbour's undoing showed a gain in r²SCAN, or by that fit one of over half its depth in a hybrid. No value is the fit's. It also picked saddles to converge, where their assumed heights made a hybrid's way across seem too low or too high. A step's free energy is never taken as lower than that of either end. Where unconverged minima more than halved D in that way, the weightiest were converged too. A missed hop would make D too low, and a missed deeper site too high. A real film also has rarer and deeper sites than one cell, and other defects that trap, so fewer defects should move more slowly there. A formation energy has the Fermi level at the same method's conduction edge, with the atoms at rest, counts O from ½O₂ and H from ½H₂, and has Kumagai and Oba's correction for a charge's images, as the mean over the cell's converged structures at that charge. The level is the Fermi level at which the lowest forms that were found at the two charges tie, wherever they lie in the cell. It's counted from that edge, so one in the gap is negative. D at the edge is for the Fermi level at the conduction edge, if the proton freely becomes the cell's lowest hydride or, where that was searched, its lowest hydroxyl beside two trapped electrons, which are assumed not to move. It counts H's own three modes in each. A hydride can in fact hop, which may raise it by several decades where the (+1/−1) level is in the gap, while a lower form at −1 would lower it. In, Ga and Zn count as bonded to O within 2.65, 2.35 and 2.5 Å, and to H within 2.45, 2.2 and 2.25. A bond to O is broken or made if it passes that by 0.15 Å on both sides. Each quantity is over those cells that have it. In 1 of the cells a low site came from another search, and is taken to be in equilibrium with the rest, though no hop joins it to the network. Without the gains that were added back, r²SCAN's mean barrier in the search would be 1.33 eV and not 1.24.", "film's_making": "The film is modelled by 7 cubic, periodic and stoichiometric cells of 168 atoms, with no surface and no hydrogen of their own. A learned potential cooled each from a melt, at 10 K/ps from 1,900 to 700 K, at no pressure. 1 more of this film's cells was dropped for beginning to crystallise. r²SCAN relaxed the cells to zero pressure, though a cube keeps a shear stress of about 1 GPa, and aged them: it put a vacancy (neutral, and +2) or a proton at each O, or a hydride beside each metal atom, relaxed, undid that and relaxed again, and kept any form that was over 0.04 eV lower with no O–O or metal–metal bond. A wider search can still find lower ones. A sputtered or ALD film isn't made so, and its structure may differ.", "known_errors": {"sites": "In six cells of different compositions, r²SCAN's search for the proton went on with more starts at every O and about 70% more hops, which lowered the lowest site in one, by 0.06 eV. An anneal by a learned potential, of 32 ps at up to 900 K, then led to a deeper site in two, by 0.12 and 0.18 eV (9 and 15% of the long-range barrier), or in all six, by up to 0.5, if changes that span the cell count. None of those cells was of lowered density. Some of a site's depth in a hybrid may be a gain of the film's that r²SCAN lacks. The remaining tests were of defects at single sites in such films. Forms in five compositions were relaxed again in cells eight times as large, in r²SCAN at the lower cutoff and with no new search. Some bare vacancies then gave their electrons to the band, and fell by 0.4 to 1.5 eV (30% of r²SCAN's gap or more), so the small cell can hold forms that a film wouldn't. They were all three neutral ones whose filled level lay within 0.3 eV of the conduction edge, three of 13 from there to 0.7, and seven of nine at +1 within 0.6, but none of 13 deeper forms. With electrons kept at the defect, 39 levels moved by 0.05 eV (root mean square; 4% of that gap), and 81 formation energies by 0.06, but 20 others, in which more than five atoms move over 0.5 Å, by 0.18 (15%). At the same structures, 16 r²SCAN levels differed in VASP by 0.04 eV, and 40 formation energies by 0.07 (root mean squares; 3 and 5% of the gap). From each method's conduction edge, 29 levels lay on average 0.57 eV higher in r²SCAN than in the RPA with G₀W₀'s edge, and 0.40 higher in HSE06 (19 and 14% of G₀W₀'s gap). DD-PBE0's and HISS's differed from the RPA's by 2 and 5% of it (root mean squares), though their gaps are 17% wider. Those tests were made before the hydroxyl was searched at −1. With about twice the starts its energy stayed within 0.05 eV at 17 of 24 sites, fell at six, by up to 0.3 eV (about 25% of r²SCAN's gap), and rose at one, by 0.4. A site then also starts from the whole cell's other minima, which lowered about one in eight, by a median of 0.3 eV and up to 1.2. Others may be missed by as much. In cells eight times as large, 20 forms with two electrons trapped beside one H were relaxed again too. Five of the nine whose filled level lay over r²SCAN's conduction edge or within 0.3 eV of it gave them to the band, but none of 11 deeper ones. With their electrons kept, their levels moved by 0.05 eV (root mean square; 3% of r²SCAN's gap). With the hydroxyl, 13 r²SCAN levels differed in VASP by 0.02 eV (2% of the gap), and 11 lay on average 0.57 eV over the RPA's, HSE06's 0.36 over, DD-PBE0's 0.04 under and HISS's 0.06 over (19, 12, 1 and 2% of G₀W₀'s gap). The correction for images puts its whole charge at the H, which by a model of two point charges lowers its level by about 0.02 eV.", "diffusion": "In six cells of different compositions, r²SCAN's search went on with more starts at every O and about 70% more hops, but within its limits on which minima it pairs. That moved the barrier by at most 0.04 eV (3%), and D at 300 °C by at most 0.4 of a decade. An anneal by a learned potential, of 32 ps at up to 900 K, then led to a deeper site in two, by 0.12 and 0.18 eV (9 and 15% of the barrier, and about a decade in D), or in all six, by up to 0.5, if changes that span the cell count. In 14 cells the lowest site and the two weightiest saddles were converged again in a cell eight times as large, in r²SCAN at the lower cutoff and with no new search. The heights of 27 saddles moved by 0.12 eV (root mean square; 9% of the mean barrier), and by up to 0.3, while 1 didn't converge. None of those cells was of lowered density. Some of a site's depth in a hybrid may be a gain of the film's that r²SCAN lacks. The remaining tests were of single hops in such films. At the full cutoff and with opposite finite differences, 12 hops' r²SCAN prefactors moved by 0.08 of a decade (root mean square; 20%), but the harmonic approximation itself wasn't tested. At the same structures, 31 r²SCAN barriers differed in VASP by 0.05 eV (root mean square; 6%). Against the RPA at the same structures, 36 barriers of defects with H were on average 12% lower in r²SCAN, and 7 to 8% in HSE06 and DD-PBE0, while HISS's scattered by 12%. For 24 of bare vacancies, the root mean square difference was 5% in HSE06 and DD-PBE0, 10% in r²SCAN and 14% in HISS."}, "lab_check": {"sites": "We found no measured thermodynamic level or formation energy of this defect in an amorphous film, so those and their trends with composition are unchecked. r²SCAN and HSE06 make H a shallow donor in crystalline ZnO, In₂O₃ and β-Ga₂O₃, as H or muonium is observed to be, while DD-PBE0 and HISS put its (+1/−1) level 0.3 eV under β-Ga₂O₃'s conduction edge. In dense amorphous InGaZnO₄ each method makes the lowest H⁺ stabler than the lowest H⁻ up to the conduction edge, in all eight cells, and in HSE06 no neutral atom was stable at any of 58 sites, as measured carriers and muons imply. A hydroxyl beside two trapped electrons, which was searched after that check, is stabler than the cell's lowest H⁺ at the edge in one of them in DD-PBE0 and HISS, and in none in r²SCAN or HSE06. With no bar set, H⁻'s filled level there (at the 50 or so sites where it stood out from the valence band) was on average 27% shallower in HSE06 than a measured state that grows with H but may be OH's, and 3 to 6% deeper in HISS and DD-PBE0. Five of hydrogen's harmonic wavenumbers in crystalline ZnO and In₂O₃ were 5.3% from measured ones in r²SCAN (root mean square, with the stretches' anharmonicity taken out), which just misses our bar of 5%. HSE06's gap of amorphous InGaZnO₄ is 21% under measured ones, and DD-PBE0's and HISS's are 8 to 9% over.", "diffusion": "For H⁺ in crystalline In₂O₃, HSE06's diffusivity at 450 °C was 6 times the measured one, within our bar of 30 times, but its activation energy was 44% (0.21 eV) too high, which misses our bar of 25%. In amorphous InGaZnO₄, HSE06's diffusivity (a geometric mean of eight cells) was off from four measured ones by a factor of 12 (from the logarithms' root mean square), within the bar of 30, being about 12 times too low at 100 °C and 19 times too high at 400. Its activation energy was 54% (0.44 eV) over the slope through those four, which misses the bar of 25%, and the other methods' were 46 to 68% over. The search was widened after the first comparison, in which HSE06 had a factor of 14 and 61%. The four are from one study, by way of a later paper's figure, of films rich in H whose ratio we took to be 1:1:1, and don't lie on one line: deuterium's slope up to 200 °C is 0.89 eV, and H's from 300 °C is 1.29. In crystalline ZnO, where we set no bar as measured slopes disagree, HSE06's diffusivity at 300 °C was about 85 times two measured ones, which traps may lower. Models of films' anneals and transistors' drift that were built on like calculations have missed their tests against measurements."}, "density_g/cm³": 6.19, "cells": 7, "the level (+1/−1) between a cell's lowest forms, with H⁻ alone at −1, from the conduction edge, in eV": {"cells": 7, "mean": {"r²SCAN": 1.21, "HSE06": 1.05, "DD-PBE0": 0.7, "HISS": 0.66, "HSE06, relaxed": 1.01}, "standard_deviation": {"r²SCAN": 0.1, "HSE06": 0.08, "DD-PBE0": 0.07, "HISS": 0.06, "HSE06, relaxed": 0.08}, "least": {"r²SCAN": 1.05, "HSE06": 0.91, "DD-PBE0": 0.56, "HISS": 0.55, "HSE06, relaxed": 0.87}, "most": {"r²SCAN": 1.33, "HSE06": 1.14, "DD-PBE0": 0.79, "HISS": 0.72, "HSE06, relaxed": 1.1}}, "the level (+1/−1) between a cell's lowest forms, with the lower of H⁻ and a hydroxyl beside two trapped electrons, from the conduction edge, in eV": {"cells": 7, "mean": {"r²SCAN": 1.01, "HSE06": 0.84, "DD-PBE0": 0.51, "HISS": 0.56, "HSE06, relaxed": 0.79}, "standard_deviation": {"r²SCAN": 0.15, "HSE06": 0.14, "DD-PBE0": 0.13, "HISS": 0.14, "HSE06, relaxed": 0.14}, "least": {"r²SCAN": 0.83, "HSE06": 0.66, "DD-PBE0": 0.33, "HISS": 0.36, "HSE06, relaxed": 0.62}, "most": {"r²SCAN": 1.21, "HSE06": 1.02, "DD-PBE0": 0.69, "HISS": 0.68, "HSE06, relaxed": 1.0}, "note": "In 4 of those cells it rests on a trap that is shallow in r²SCAN, and half or more of such forms ionised in a larger cell."}, "a cell's lowest formation energy at charge +1, with the Fermi level at the conduction edge, in eV": {"cells": 7, "mean": {"r²SCAN": -1.47, "HSE06": -1.3, "DD-PBE0": -0.96, "HISS": -0.99, "HSE06, relaxed": -1.25}, "standard_deviation": {"r²SCAN": 0.15, "HSE06": 0.13, "DD-PBE0": 0.13, "HISS": 0.12, "HSE06, relaxed": 0.1}, "least": {"r²SCAN": -1.71, "HSE06": -1.49, "DD-PBE0": -1.14, "HISS": -1.15, "HSE06, relaxed": -1.39}, "most": {"r²SCAN": -1.31, "HSE06": -1.13, "DD-PBE0": -0.8, "HISS": -0.83, "HSE06, relaxed": -1.11}}, "a cell's lowest formation energy at charge −1 as H⁻, with the Fermi level at the conduction edge, in eV": {"cells": 7, "mean": {"r²SCAN": 0.94, "HSE06": 0.8, "DD-PBE0": 0.44, "HISS": 0.33, "HSE06, relaxed": 0.77}, "standard_deviation": {"r²SCAN": 0.21, "HSE06": 0.19, "DD-PBE0": 0.19, "HISS": 0.21, "HSE06, relaxed": 0.18}, "least": {"r²SCAN": 0.58, "HSE06": 0.48, "DD-PBE0": 0.13, "HISS": 0.02, "HSE06, relaxed": 0.48}, "most": {"r²SCAN": 1.16, "HSE06": 0.97, "DD-PBE0": 0.61, "HISS": 0.61, "HSE06, relaxed": 0.94}}, "the long-range barrier at charge +1, in eV": {"cells": 7, "mean": {"r²SCAN": 1.24, "HSE06": 1.27, "DD-PBE0": 1.27, "HISS": 1.35, "HSE06, relaxed": 1.27}, "standard_deviation": {"r²SCAN": 0.16, "HSE06": 0.16, "DD-PBE0": 0.16, "HISS": 0.17, "HSE06, relaxed": 0.14}, "least": {"r²SCAN": 1.11, "HSE06": 1.09, "DD-PBE0": 1.08, "HISS": 1.08, "HSE06, relaxed": 1.08}, "most": {"r²SCAN": 1.53, "HSE06": 1.52, "DD-PBE0": 1.52, "HISS": 1.57, "HSE06, relaxed": 1.48}}, "D's activation energy from 100 to 400 °C, in eV": {"cells": 7, "mean": {"r²SCAN": 1.16, "HSE06": 1.19, "DD-PBE0": 1.2, "HISS": 1.25, "HSE06, relaxed": 1.19}, "standard_deviation": {"r²SCAN": 0.19, "HSE06": 0.18, "DD-PBE0": 0.18, "HISS": 0.18, "HSE06, relaxed": 0.16}, "least": {"r²SCAN": 0.96, "HSE06": 0.91, "DD-PBE0": 0.91, "HISS": 0.93, "HSE06, relaxed": 0.93}, "most": {"r²SCAN": 1.47, "HSE06": 1.45, "DD-PBE0": 1.45, "HISS": 1.43, "HSE06, relaxed": 1.4}}, "the formation energy at charge +1 at the top of the lowest way of hops across a cell, with the Fermi level at the conduction edge, in eV": {"cells": 7, "mean": {"r²SCAN": -0.23, "HSE06": -0.03, "DD-PBE0": 0.31, "HISS": 0.36, "HSE06, relaxed": 0.01}, "standard_deviation": {"r²SCAN": 0.12, "HSE06": 0.13, "DD-PBE0": 0.13, "HISS": 0.13, "HSE06, relaxed": 0.13}, "least": {"r²SCAN": -0.43, "HSE06": -0.26, "DD-PBE0": 0.08, "HISS": 0.14, "HSE06, relaxed": -0.23}, "most": {"r²SCAN": -0.12, "HSE06": 0.09, "DD-PBE0": 0.43, "HISS": 0.49, "HSE06, relaxed": 0.11}}, "log10 of D, in cm²/s, at 100 °C": {"cells": 7, "mean": {"r²SCAN": -17.5, "HSE06": -17.6, "DD-PBE0": -17.6, "HISS": -18.2, "HSE06, relaxed": -17.5}, "standard_deviation": {"r²SCAN": 2.1, "HSE06": 1.9, "DD-PBE0": 1.8, "HISS": 1.7, "HSE06, relaxed": 1.7}}, "log10 of D, in cm²/s, at 200 °C": {"cells": 7, "mean": {"r²SCAN": -14.2, "HSE06": -14.2, "DD-PBE0": -14.2, "HISS": -14.6, "HSE06, relaxed": -14.1}, "standard_deviation": {"r²SCAN": 1.6, "HSE06": 1.4, "DD-PBE0": 1.3, "HISS": 1.2, "HSE06, relaxed": 1.3}}, "log10 of D, in cm²/s, at 300 °C": {"cells": 7, "mean": {"r²SCAN": -12.0, "HSE06": -12.0, "DD-PBE0": -12.0, "HISS": -12.3, "HSE06, relaxed": -11.9}, "standard_deviation": {"r²SCAN": 1.3, "HSE06": 1.0, "DD-PBE0": 1.0, "HISS": 0.9, "HSE06, relaxed": 1.0}}, "log10 of D, in cm²/s, at 400 °C": {"cells": 7, "mean": {"r²SCAN": -10.5, "HSE06": -10.4, "DD-PBE0": -10.4, "HISS": -10.7, "HSE06, relaxed": -10.4}, "standard_deviation": {"r²SCAN": 1.0, "HSE06": 0.8, "DD-PBE0": 0.8, "HISS": 0.7, "HSE06, relaxed": 0.8}}, "log10 of D at the edge, in cm²/s, at 100 °C": {"cells": 7, "mean": {"r²SCAN": -17.5, "HSE06": -17.6, "DD-PBE0": -17.6, "HISS": -18.2, "HSE06, relaxed": -17.5}, "standard_deviation": {"r²SCAN": 2.1, "HSE06": 1.9, "DD-PBE0": 1.8, "HISS": 1.7, "HSE06, relaxed": 1.7}}, "log10 of D at the edge, in cm²/s, at 200 °C": {"cells": 7, "mean": {"r²SCAN": -14.2, "HSE06": -14.2, "DD-PBE0": -14.2, "HISS": -14.6, "HSE06, relaxed": -14.1}, "standard_deviation": {"r²SCAN": 1.6, "HSE06": 1.4, "DD-PBE0": 1.3, "HISS": 1.2, "HSE06, relaxed": 1.3}}, "log10 of D at the edge, in cm²/s, at 300 °C": {"cells": 7, "mean": {"r²SCAN": -12.0, "HSE06": -12.0, "DD-PBE0": -12.0, "HISS": -12.3, "HSE06, relaxed": -11.9}, "standard_deviation": {"r²SCAN": 1.3, "HSE06": 1.0, "DD-PBE0": 1.0, "HISS": 0.9, "HSE06, relaxed": 1.0}}, "log10 of D at the edge, in cm²/s, at 400 °C": {"cells": 7, "mean": {"r²SCAN": -10.5, "HSE06": -10.4, "DD-PBE0": -10.4, "HISS": -10.7, "HSE06, relaxed": -10.4}, "standard_deviation": {"r²SCAN": 1.0, "HSE06": 0.8, "DD-PBE0": 0.8, "HISS": 0.7, "HSE06, relaxed": 0.8}}, "r²SCAN's_energy_at_charge_+1,_over_its_cell's_mean,_by_the_metals_about_the_O_eV": {"In2Zn": "-0.30, with a standard deviation of 0.23 over 43 sites", "In3": "-0.25, with a standard deviation of 0.25 over 37 sites", "InZn3": "-0.24, with a standard deviation of 0.40 over 25 sites", "InZn2": "-0.18, with a standard deviation of 0.23 over 13 sites", "InGaZn": "-0.15, with a standard deviation of 0.28 over 53 sites", "Ga2Zn": "-0.05, with a standard deviation of 0.47 over 8 sites", "In2Ga": "-0.02, with a standard deviation of 0.33 over 61 sites", "InGa2Zn": "-0.02, with a standard deviation of 0.34 over 9 sites", "In2Zn2": "0.01, with a standard deviation of 0.33 over 74 sites", "In3Zn": "0.05, with a standard deviation of 0.34 over 119 sites", "In4": "0.09, with a standard deviation of 0.36 over 40 sites", "GaZn3": "0.10, with a standard deviation of 0.41 over 14 sites", "In3Ga": "0.16, with a standard deviation of 0.45 over 32 sites", "In2GaZn": "0.16, with a standard deviation of 0.38 over 49 sites", "InGaZn2": "0.17, with a standard deviation of 0.35 over 47 sites", "InGa2": "0.30, with a standard deviation of 0.28 over 13 sites"}}